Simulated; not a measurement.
{"material": "A free film of cubic (Fm-3m) HfO2 with (110) faces, 5 layers of cations thick, at its crystal's own lattice, bare", "series": ["A free film of cubic (Fm-3m) HfO2 with (110) faces, at its crystal's own lattice, bare. What changes is the thickness.", "A free film of HfO2 with faces that come from the fluorite cube's {110}, 5 layers of cations thick, at its crystal's own lattice, bare. What changes is the phase and its face.", "A free film of a compound in the phase cubic (Fm-3m) with (110) faces, 5 layers of cations thick, at its crystal's own lattice, bare. What changes is the compound."], "method": "Plane-wave PAW DFT in VASP 6.6.1, with static nuclei and a 600 eV cutoff, on a neutral periodic film of Hf10O20 with 14 Å of vacuum and a dipole correction. It was cut from the crystal's r²SCAN+rVV10 structure (indexed on a cell of 5.040, 5.040 and 5.040 Å at 90.0°, 90.0° and 90.0°), with a face of 5.040 × 7.127 Å at 90.0°. Energies are on a 2×1 k-mesh that is shifted off Γ. Levels are on a 2×2 one with Γ, which can miss a band's edge, and so are HSE06's energies, as differences from r²SCAN+rVV10's. One-shot HSE06 is HSE06's energy and levels on r²SCAN+rVV10's orbitals, without self-consistency. There is no vibrational energy, substrate or electrode. The learned potential PET-MAD, with an electrostatic term of ours, relaxed 219 arrangements of a face on 1 cut between the layers of cations, with the inside held, and then 16 whole films. With its steps, r²SCAN+rVV10 relaxed 3 structures, and this is the lowest that keeps the phase. The others ended -1.01 and -1.09 eV from it. No larger cell was searched, and no other phase unless the film fell into it. It was held to the symmetry that it was cut with. The other functionals' values are single points on that structure and on its crystal's. By our own marks, a film keeps its phase if at most a twentieth of its middle layers' bonds break, as few are new, and as vectors they lie within 0.11 Å of the crystal's on average. A bond that moves by over 1.2 Å counts as broken.", "known_errors": ["r²SCAN+rVV10's bare surface energies, as means over Wulff shapes, against 17 measured on oxides, nearly all by calorimetry on powders: 28% off on average (our mark is 25%), and 7 are too large in size; the changes between them are 79% off (mark 50%), and 37 of 49 go the right way. This missed our marks. The measurements disagree too: monoclinic ZrO2 has 3.45 J/m² by its heat of solution (Radha et al., 2009), and 1.93 by that of adsorbing water (Drazin and Castro, 2015).", "r²SCAN+rVV10's shifts of the outer atoms, against 18 from diffraction on TiO2, Al2O3, MgO and ZnO: 64% off on average (our mark is 40%), and 12 are too large in size; 16 of 18 have the right sign. This missed our marks.", "The crystals' ionisation energies in HSE06, one-shot or self-consistent, against 9 from photoemission on oxides and GaN: 7% off on average (our mark is 10%), and 3 are too large in size; the changes between them are 71% off (mark 50%), and 24 of 27 go the right way. This missed our marks.", "A search with twice the effort, from another seed, found a lower form, by over 0.02 J/m², in 0 of 40 bare films that keep their phase. The largest gain was 0.00 J/m², or 0% of their mean surface energy.", "The records give the forms so found, but a film with no such start may have missed as much.", "In PBEsol, Quantum ESPRESSO's energies for each area differ from VASP's by 1.1% on average, in 82 of our bare films.", "On average over the 348 of our bare HfO2 films that had both, one-shot HSE06 differs from self-consistent HSE06 by 0.3% in the energy for each area, +0.05 eV (+0.6%) in the ionisation energy and +0.13 eV (+2.5%) in the gap.", "Another code, our DFT code, with its own PAW files, puts the polar, antipolar and tetragonal crystals' r²SCAN+rVV10 energies over the monoclinic's within 2.1 meV per cation of VASP's, and within 3.5%."], "thickness_at_the_crystal's_density_nm": 0.89, "r²SCAN+rVV10_phase": "Of the 48 bonds that its middle has as cut, it has broken 0, and it has made 0 new. As vectors they lie 0.10 Å from the crystal's. The coordination there is 8.0. So it keeps its phase, but only while its symmetry is held. Without its symmetry, the lowest film that was found lies 1.09 eV a cell (109 meV per cation) lower in r²SCAN+rVV10, at the same lattice. Of the 48 bonds that that one's middle has as cut, it has broken 2, and it has made 0 new. As vectors they lie 0.43 Å from the crystal's. The coordination there is 7.4. So it has left its phase, as it was cut. Of the compound's crystals that we calculated, each turned and strained to fit, the nearest to its middle is cubic P-43m (the rhombohedral R3m phase before any strain), with the atoms a root-mean-square 0.25 Å off, and the next is tetragonal (P4₂/nmc), at 0.30 Å. That is no close fit.", "energies": {"about": "The film's energy over that of its crystal, for the area of its two faces, so it's their mean.", "surface_energy_J_per_m2": {"r²SCAN+rVV10": 1.989, "r²SCAN": 1.732, "PBEsol": 1.618, "LDA": 1.846, "one-shot HSE06": 1.608, "HSE06": 1.602, "spread_as_percent_of_the_main_value": 19}, "the_compound's_usual_phase": "monoclinic (P2₁/c)", "the_film's_energy_over_that_phase's_crystal_meV_per_cation": {"r²SCAN+rVV10": 1095.1, "r²SCAN": 1009.8, "PBEsol": 929.0, "LDA": 993.7, "one-shot HSE06": 958.9, "HSE06": 955.5}, "its_own_crystal's_part_of_that_meV_per_cation": {"r²SCAN+rVV10": 203.1, "r²SCAN": 233.2, "PBEsol": 203.4, "LDA": 166.0, "one-shot HSE06": 238.1, "HSE06": 237.2}}, "r²SCAN+rVV10_stress": {"about": "The film's stress beyond its crystal's, as the mean of its two faces. It's positive where a face would shrink, and x is along the cell's first axis.", "surface_stress_N_per_m": {"xx": -1.99, "yy": 6.73, "xy": -0.02}}, "levels_eV": {"the_top's_vacuum_over_the_bottom's": {"r²SCAN+rVV10": 0.0, "r²SCAN": 0.0, "PBEsol": 0.0, "LDA": 0.0, "HSE06": 0.0}, "about_the_edges": "Against the vacuum beside each face. The film's own edges are its last filled and first empty levels, wherever in the film they lie. The crystal's edges are those of the bulk, placed by the mean potential at the middle layers' cations, so they leave out surface states and confinement.", "the_film's_own_edges": {"r²SCAN+rVV10": {"top": {"ionisation_energy": 4.91, "electron_affinity": 1.58}, "bottom": {"ionisation_energy": 4.91, "electron_affinity": 1.58}, "gap": 3.33}, "one-shot HSE06": {"top": {"ionisation_energy": 5.66, "electron_affinity": 1.3}, "bottom": {"ionisation_energy": 5.66, "electron_affinity": 1.3}, "gap": 4.36}, "HSE06": {"top": {"ionisation_energy": 5.57, "electron_affinity": 1.36}, "bottom": {"ionisation_energy": 5.57, "electron_affinity": 1.36}, "gap": 4.21}}, "the_crystal's_edges": {"r²SCAN+rVV10": {"top": {"ionisation_energy": 5.6, "electron_affinity": 1.32}, "bottom": {"ionisation_energy": 5.6, "electron_affinity": 1.32}, "gap": 4.28}, "one-shot HSE06": {"top": {"ionisation_energy": 6.3, "electron_affinity": 0.85}, "bottom": {"ionisation_energy": 6.3, "electron_affinity": 0.85}, "gap": 5.44}, "HSE06": {"top": {"ionisation_energy": 6.23, "electron_affinity": 0.89}, "bottom": {"ionisation_energy": 6.23, "electron_affinity": 0.89}, "gap": 5.34}}}, "r²SCAN+rVV10_structure": {"about": "Coordinations are Hoppe's effective ones, with their weighted bond lengths. An anion's charge is Bader's, with its hydrogens'. A face's anions are those down to 1.2 Å under its outer layer of cations.", "space_group_within_0.05_A": "Pmmm", "its_cut_leaves_two_like_faces": true, "the_crystal": {"coordination": 8.0, "bond_A": 2.182, "bader_charge_e": 2.7, "anions": ["8 O on 4 cations at 2.18 Å, -1.35 e"]}, "layers_of_cations_from_the_top": {"coordination": [5.8, 7.8, 8.0, 7.8, 5.8], "bond_A": [2.107, 2.184, 2.182, 2.184, 2.107], "bader_charge_e": [2.61, 2.69, 2.7, 2.69, 2.61]}, "spacings_between_them_A": [1.44, 1.917, 1.917, 1.44], "their_changes_from_the_crystal's_percent": [-19.2, 7.6, 7.6, -19.2], "each_face's_anions_and_any_foreign_ones_inside": {"top": ["4 O on 3 cations at 2.15 Å, -1.32 e"], "bottom": ["4 O on 3 cations at 2.15 Å, -1.32 e"]}, "cell_A": [[5.04, 0.0, 0.0], [0.0, 7.127, 0.0], [0.0, 0.0, 21.2]], "fractional_positions": {"O": "0.7592 0.7500 0.6692; 0.7592 0.2500 0.6692; 0.2408 0.2500 0.6692; 0.2408 0.7500 0.6692; 0.2516 0.5000 0.5839; 0.2516 0.0000 0.5839; 0.7484 0.5000 0.5839; 0.7484 0.0000 0.5839; 0.7506 0.2500 0.5000; 0.7506 0.7500 0.5000; 0.2494 0.7500 0.5000; 0.2494 0.2500 0.5000; 0.2516 0.0000 0.4161; 0.2516 0.5000 0.4161; 0.7484 0.0000 0.4161; 0.7484 0.5000 0.4161; 0.2408 0.2500 0.3308; 0.2408 0.7500 0.3308; 0.7592 0.7500 0.3308; 0.7592 0.2500 0.3308", "Hf": "0.0000 0.0000 0.6583; 0.0000 0.5000 0.6583; 0.5000 0.2500 0.5904; 0.5000 0.7500 0.5904; 0.0000 0.5000 0.5000; 0.0000 0.0000 0.5000; 0.5000 0.7500 0.4096; 0.5000 0.2500 0.4096; 0.0000 0.0000 0.3417; 0.0000 0.5000 0.3417"}}, "run_times": ["a crystal's r²SCAN+rVV10 relaxation in VASP, with steps from PET-MAD, 6 runs (12 atoms): 264 to 519 s each on 8 vCPUs (AMD EPYC).", "a search of the faces with the learned potential PET-MAD, 2 runs (30 atoms): 209 to 319 s each on 16 vCPUs (AMD EPYC, Intel Xeon).", "a film's r²SCAN+rVV10 relaxation in VASP, with steps from PET-MAD, 4 runs (30 atoms): 171 to 2,180 s each on 16 vCPUs (AMD EPYC).", "a film's single points in VASP, in r²SCAN+rVV10, r²SCAN, PBEsol and the LDA, with Bader's charges by critic2 (30 atoms): 499 s on 16 vCPUs (AMD EPYC).", "a film's one-shot HSE06 single point in VASP, after one in r²SCAN+rVV10 (30 atoms): 341 s on 16 vCPUs (AMD EPYC).", "a film's HSE06 single point in VASP, after one in r²SCAN+rVV10 (30 atoms): 2,150 s on 16 vCPUs (AMD EPYC).", "a crystal's single points in VASP, in r²SCAN+rVV10, r²SCAN, PBEsol and the LDA, with Bader's charges by critic2, 2 runs (12 atoms): 151 to 262 s each on 8 vCPUs (AMD EPYC).", "a crystal's one-shot HSE06 single point in VASP, after one in r²SCAN+rVV10, 3 runs (12 atoms): 135 to 154 s each on 8 vCPUs (AMD EPYC).", "a crystal's HSE06 single point in VASP, after one in r²SCAN+rVV10, 3 runs (12 atoms): 523 to 628 s each on 32 vCPUs (AMD EPYC, Intel Xeon).", "a crystal's r²SCAN+rVV10 relaxation in VASP, with steps from PET-MAD, 3 runs (12 to 24 atoms): 415 to 482 s each on 16 vCPUs (AMD EPYC).", "a crystal's single points in VASP, in r²SCAN+rVV10, r²SCAN, PBEsol and the LDA, with Bader's charges by critic2 (12 atoms): 176 s on 16 vCPUs (AMD EPYC)."]}